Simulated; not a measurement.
{"material": "amorphous Si₈₉La₆P₅ oxide", "family": "silicate glasses and oxynitrides", "design": {"base": "Si", "second": "La", "second_percent": 6, "third": "P", "third_percent": 5, "fourth": null, "fourth_percent": 0, "nitrogen": 0}, "nominal_atomic_percent": {"La": 2.0, "O": 66.61, "P": 1.67, "Si": 29.72}, "method": "One cell of this glass, which learned potentials quenched from the melt and DFT then relaxed. One cell's values scatter about the glass's. Springs kept the hot anions from pairing. So fast a quench leaves more disorder than a real glass has, and the composition may really crystallise or unmix. VASP then calculated the cells in r²SCAN+rVV10 at one k-point, without spin. A cell counts as relaxed if no force is over 0.15 eV/Å. A learned potential proposes how the ions follow a strain or a field, and directions in which it slides are pinned. That can leave one cell's modulus a fifth too high. The moduli are Voigt's averages, an upper bound. Neighbours are counted within 1.32 times the cation's usual distance to its three nearest anions, and their means are over the cations. The mean bond length averages each kind of bond's median. The formation energy is from the elements' crystals and molecules, whose runs had their own cutoff and k-meshes, with no correction. The electrons' responses are plain r²SCAN's. The spectrum is of independent electrons on a finer mesh, with the empty bands raised by HSE06's shift. Tauc's line is fitted where α is 30,000 to 200,000 per cm, and no gap is given where it ends well below the cells' lowest transitions. The index is at 633 nm, from ε∞ in a finite field, with that spectrum's dispersion.", "check_against_measurements": {"summary": "Against measurements on dense films and bulk glasses of oxides and oxynitrides, this method's mean error, and its root-mean-square error in a change, were: density 1% low and 5% (45 cases); Young's modulus 18% low and 21% (29 cases); index 1% high and 3% (34 cases); dielectric constant κ 3% low and 37% (76 cases); Tauc gap 13% low and 23% (31 cases, and 1 with no value). Over amorphous materials of all sorts, they were 1% high and 2% for 50 bond lengths, and 1% high and 13% for 53 coordination numbers. No formation energy or thermal conductivity was compared.", "properties": {"density": {"bar": "met", "least_change_taken_as_resolved": "12%"}, "Young's modulus": {"bar": "missed, with an error in a change of 21% (23% among films), against a bar of 11% and 64% for predicting no change", "least_change_taken_as_resolved": "26%"}, "refractive index": {"bar": "missed, with an error in a change of 4.1% among films, against a bar of 3.5% and 19% for predicting no change", "least_change_taken_as_resolved": "7%"}, "dielectric constant κ": {"bar": "missed, with an error in a change of 37% (45% among films), against a bar of 15% and 90% for predicting no change", "least_change_taken_as_resolved": "45%"}, "Tauc gap": {"bar": "missed, with an error in a change of 23%, against a bar of 9% and 39% for predicting no change", "least_change_taken_as_resolved": "26%"}, "mean bond length": {"bar": "missed, with an error in a change of 2.7% among films, against a bar of 2% and 22% for predicting no change", "least_change_taken_as_resolved": "4%"}, "mean coordination number": {"bar": "missed, with an error in a change of 13% (15% among films), against a bar of 10% and 69% for predicting no change", "least_change_taken_as_resolved": "17%"}}}, "atoms_in_the_cell": {"La": 1, "O": 66, "P": 1, "Si": 31}, "density_g_per_cm3": 2.213, "youngs_modulus_gpa": 45.524, "mean_coordination": 4.0, "mean_bond_length_angstrom": 1.642, "formation_energy_ev_per_atom": -2.945, "bulk_modulus_gpa": 23.32, "shear_modulus_gpa": 19.378, "failures": [], "structure_from_the_learned_potential": {"cubic_cell_side_angstrom": 11.72, "positions_angstrom": {"La": [[3.3, 2.67, 2.84]], "O": [[7.548, 1.303, 8.288], [1.801, 5.934, 0.851], [2.182, 5.033, 7.891], [8.355, 3.388, 2.995], [3.889, 8.221, 1.361], [7.772, 8.509, 5.995], [3.692, 4.089, 1.156], [4.204, 6.232, 11.391], [3.113, 9.526, 5.954], [8.562, 1.441, 1.176], [10.07, 7.611, 6.89], [9.834, 4.374, 10.447], [7.405, 3.562, 9.885], [7.272, 10.883, 11.136], [8.851, 3.634, 5.467], [9.103, 8.071, 2.46], [2.503, 4.427, 10.494], [9.955, 9.955, 5.779], [3.134, 0.322, 4.727], [10.861, 3.493, 3.868], [4.892, 10.771, 0.3], [2.517, 10.501, 9.083], [0.87, 6.274, 9.7], [2.778, 4.146, 5.422], [10.178, 7.125, 9.596], [9.401, 10.644, 1.717], [3.152, 9.567, 3.435], [7.417, 10.421, 8.614], [4.525, 5.002, 6.646], [7.937, 6.151, 10.659], [0.303, 3.754, 9.107], [5.094, 3.547, 4.507], [10.826, 7.869, 4.389], [0.602, 8.819, 9.679], [8.075, 10.072, 3.908], [9.63, 3.992, 7.905], [11.547, 7.527, 0.067], [1.15, 2.688, 2.358], [2.419, 10.445, 1.071], [5.326, 0.182, 7.542], [8.536, 8.837, 10.528], [10.783, 0.498, 0.078], [2.882, 0.553, 11.017], [2.559, 8.13, 8.07], [11.266, 6.387, 2.31], [9.317, 5.729, 3.838], [1.352, 8.241, 2.089], [5.737, 8.5, 11.248], [6.996, 9.511, 1.611], [7.97, 4.067, 0.576], [7.873, 7.517, 8.429], [0.656, 8.778, 6.263], [0.564, 0.41, 9.634], [3.116, 8.446, 10.601], [7.556, 11.207, 6.201], [2.927, 1.206, 8.484], [10.203, 1.933, 9.547], [10.738, 1.074, 2.633], [4.226, 2.419, 6.569], [10.4, 3.284, 1.339], [8.165, 5.861, 6.519], [9.691, 11.109, 9.756], [2.529, 6.841, 5.901], [7.038, 3.666, 7.342], [5.267, 2.419, 8.915], [3.869, 0.878, 1.76]], "P": [[4.312, 3.713, 5.741]], "Si": [[10.089, 7.014, 3.225], [8.408, 9.556, 2.407], [3.074, 5.127, 0.161], [3.135, 10.519, 4.694], [6.836, 2.734, 8.649], [10.437, 3.499, 9.23], [10.826, 8.572, 5.829], [8.608, 7.383, 9.851], [8.279, 10.351, 9.992], [2.18, 8.319, 6.529], [10.758, 0.551, 10.189], [9.857, 0.448, 1.418], [8.453, 7.376, 6.94], [4.283, 7.827, 11.551], [8.44, 4.306, 6.842], [2.197, 8.973, 9.407], [9.37, 4.104, 4.03], [6.239, 9.913, 0.233], [11.324, 2.63, 2.55], [1.472, 4.84, 9.341], [2.884, 5.406, 6.532], [3.528, 11.578, 0.624], [4.402, 1.483, 7.918], [2.178, 0.269, 9.602], [8.79, 3.029, 1.487], [11.622, 7.444, 10.194], [8.332, 9.967, 5.486], [8.268, 4.57, 10.81], [0.676, 6.975, 1.324], [2.685, 9.122, 1.939], [6.956, 11.638, 7.652]]}}, "structure_relaxed_by_dft": {"cubic_cell_side_angstrom": 11.63, "positions_angstrom": {"La": [[3.37, 2.625, 2.878]], "O": [[7.486, 1.294, 8.252], [1.804, 5.859, 0.822], [2.156, 5.024, 7.761], [8.296, 3.181, 3.066], [3.885, 8.189, 1.335], [7.664, 8.487, 5.98], [3.692, 4.005, 1.143], [4.227, 6.155, 11.321], [3.044, 9.55, 5.849], [8.533, 1.342, 1.16], [9.949, 7.58, 6.879], [9.782, 4.352, 10.483], [7.365, 3.503, 9.908], [7.196, 10.859, 11.002], [8.781, 3.55, 5.528], [8.954, 7.915, 2.428], [2.531, 4.389, 10.359], [9.865, 9.897, 5.699], [3.24, 0.461, 4.728], [10.793, 3.347, 3.937], [4.806, 10.723, 0.207], [2.552, 10.437, 9.033], [0.882, 6.249, 9.609], [2.864, 4.153, 5.321], [10.075, 7.053, 9.554], [9.373, 10.458, 1.671], [3.117, 9.672, 3.329], [7.338, 10.308, 8.496], [4.545, 5.066, 6.598], [7.854, 6.102, 10.677], [0.298, 3.743, 9.029], [5.22, 3.584, 4.507], [10.671, 7.742, 4.365], [0.577, 8.781, 9.54], [7.973, 9.97, 3.839], [9.5, 4.08, 7.944], [11.504, 7.522, 0.069], [1.204, 2.633, 2.42], [2.325, 10.32, 0.922], [5.264, 0.191, 7.466], [8.452, 8.785, 10.468], [10.744, 0.431, 0.045], [2.809, 0.64, 10.901], [2.563, 8.093, 7.954], [11.166, 6.291, 2.271], [9.233, 5.568, 3.794], [1.372, 8.134, 2.131], [5.686, 8.459, 11.08], [6.909, 9.451, 1.548], [7.911, 4.006, 0.689], [7.751, 7.407, 8.407], [0.625, 8.712, 6.186], [0.534, 0.41, 9.463], [3.052, 8.308, 10.5], [7.499, 11.185, 6.11], [2.861, 1.233, 8.342], [10.089, 1.949, 9.501], [10.721, 0.961, 2.62], [4.28, 2.495, 6.55], [10.343, 3.202, 1.41], [8.042, 5.837, 6.425], [9.605, 11.027, 9.608], [2.532, 6.841, 5.766], [6.93, 3.678, 7.376], [5.205, 2.369, 8.934], [3.748, 0.789, 1.79]], "P": [[4.4, 3.763, 5.707]], "Si": [[9.969, 6.876, 3.189], [8.316, 9.425, 2.351], [3.083, 5.05, 0.143], [3.14, 10.571, 4.621], [6.768, 2.708, 8.666], [10.344, 3.516, 9.215], [10.707, 8.498, 5.78], [8.508, 7.313, 9.824], [8.199, 10.279, 9.878], [2.165, 8.304, 6.42], [10.666, 0.546, 10.069], [9.837, 0.356, 1.394], [8.332, 7.335, 6.911], [4.26, 7.753, 11.436], [8.326, 4.306, 6.844], [2.183, 8.908, 9.304], [9.297, 3.957, 4.073], [6.159, 9.874, 0.17], [11.286, 2.531, 2.599], [1.481, 4.821, 9.229], [2.896, 5.421, 6.427], [3.428, 11.498, 0.566], [4.362, 1.501, 7.854], [2.143, 0.301, 9.478], [8.735, 2.918, 1.538], [11.532, 7.411, 10.103], [8.245, 9.918, 5.417], [8.207, 4.527, 10.835], [0.687, 6.9, 1.318], [2.653, 9.074, 1.889], [6.89, 11.562, 7.57]]}}, "run_times": ["melt and quench on the learned potential PET-MAD-S 1.6 (with VASP's single points, to correct its pressure), 6 runs (99 to 102 atoms): 4,787 to 13,828 s each on 4 vCPUs (AMD EPYC, Intel Xeon).", "r²SCAN+rVV10 relaxation in VASP, 6 runs (99 to 102 atoms): 340 to 1,057 s each on 16 vCPUs (AMD EPYC, Intel Xeon).", "r²SCAN response to a field in VASP, 4 runs (101 to 102 atoms): 1,209 to 1,909 s each on 16 vCPUs (AMD EPYC, Intel Xeon).", "r²SCAN response to a field in VASP (again, by damped steps, as the Born charges had missed their sum rule), 2 runs (102 atoms): 1,024 to 2,123 s each on 16 vCPUs (AMD EPYC, Intel Xeon).", "r²SCAN+rVV10 force constants in VASP, 4 runs (101 to 102 atoms): 538 to 1,034 s each on 16 vCPUs (AMD EPYC, Intel Xeon).", "r²SCAN+rVV10 elastic constants in VASP, 6 runs (99 to 102 atoms): 1,061 to 2,544 s each on 16 vCPUs (AMD EPYC, Intel Xeon).", "HSE06 levels in VASP, 4 runs (101 to 102 atoms): 163 to 238 s each on 16 vCPUs (AMD EPYC, Intel Xeon).", "r²SCAN optical spectrum in VASP, 4 runs (101 to 102 atoms): 689 to 1,298 s each on 16 vCPUs (AMD EPYC)."]}